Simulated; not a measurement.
{"formula": "AgTeSe2", "space_group": "Pmn2_1", "property": "band gap", "method": {"name": "HSE06, without phonons or spin–orbit coupling, but for the values that name the coupling", "program": "dft", "known_error": "In our tests HSE06 closed several narrow gaps, of up to 0.3 eV, and an optical one of 0.75 eV. A zero can also be false where the real crystal has a lower symmetry."}, "notes": ["The calculation keeps the crystal's symmetry, so it could miss a gap that needs orbitals or charges to order, or atoms to pair."], "caution": "The crystal's structure or ground state is in some doubt; see the notes after the results.", "structure": {"cell": {"a": 3.716, "b": 7.752, "c": 7.413}, "sites": [["Ag", "2a", 0, 0.1887, 0], ["Te", "2a", 0, 0.7198, 0.0224], ["Se", "2a", 0, 0.4537, 0.2064], ["Se", "2a", 0, 0.9381, 0.2768]], "relaxed_in": "r²SCAN+rVV10", "starting_structure": "a calculated one from the Alexandria database"}, "values": {"band_gap_eV": 0.0, "band_gap_with_spin_orbit_eV": 0.0}, "ground_state": {"method": "r²SCAN+rVV10", "program": "dft", "energy_above_hull_meV_per_atom": 60, "band_gap_eV": 0.0, "band_gap_with_spin_orbit_eV": 0.0, "magnetic_order": "none"}, "notes_on_the_results": {"notes": ["When HSE06 is made self-consistent with spin–orbit coupling, there is still no gap.", "The remaining notes are on the crystal's structure and ground state.", "Another structure of this formula, one from Alexandria in space group P4/mmm, lies 29 meV per atom below the crystal."]}, "run_times": {"this_property": ["HSE06 single point with band energies (8 atoms, 72 k-points, bands at 10 k-points): 41 s on 16 vCPUs (AMD EPYC).", "HSE06 single point (8 atoms, 72 k-points): 22 s on 16 vCPUs (AMD EPYC).", "r²SCAN+SOC single point with band energies (8 atoms, 126 k-points, with a search for the band edges over many further k-points): 24 s on 16 vCPUs (AMD EPYC).", "HSE06+SOC single point with band energies (8 atoms, 72 k-points, bands at 4 k-points): 2.6 min on 32 vCPUs (AMD EPYC).", "r²SCAN single point, 2 runs (8 atoms): 10 s (54 k-points) and 31 s (400 k-points) on 4 vCPUs (AMD EPYC).", "r²SCAN single point with band energies (8 atoms, 216 k-points, bands at 195 k-points): 21 s on 16 vCPUs (AMD EPYC).", "Together these used 1.9 vCPU-hours."]}}